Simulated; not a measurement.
{"formula": "CsBe2F5", "space_group": "C2", "property": "relaxed structure and formation energy", "method": {"name": "r²SCAN", "program": "dft", "known_error": "On oxides and halides in our tests, it missed measured formation enthalpies by 0.07 eV per atom and volumes by 1% on average. Its competing phases and elements may have used any of our builds. Put on one zero, their energies agreed within 0.13 meV per atom in nine of ten, but about one magnetic run in fifty ended in another state."}, "notes": ["The hull is built from a list of measured and predicted phases of these elements, in the same method. Most of those were relaxed by a learned potential and then loosely by DFT, which in a few left the potential's cell as it was.", "A label such as F1 counts that element's sites, in the structure's order.", "The formation energy is relative to bcc Cs, hcp Be and F₂ molecules.", "The gap of a halide in r²SCAN is typically 25 to 35% too narrow, by our tests."], "values": {"formation_energy_eV_per_atom": -3.441, "energy_above_hull_meV_per_atom": 0, "cohesive_energy_eV_per_atom": 5.03, "band_gap_eV": 8.14, "gap_is_direct": false, "least_direct_gap_eV": 8.21, "density_g_per_cm3": 3.27, "volume_Å3_per_atom": 15.61, "magnetic_order": "none", "dimensions_of_bonding": 3, "is_polar": true, "nearest_neighbours_Å": {"Be–F": 1.49, "Cs–F": 2.97}, "neighbours": {"Cs": "10 F (6 at 2.97 to 3.08 and 4 at 3.49 to 3.55 Å) [2 more F at 3.89 Å]", "Be": "4 F (1 at 1.49, 1 at 1.57 and 2 at 1.58 Å) [BeF₄ tetrahedron, angles 106 to 113°]", "F1": "2 Be at 1.58 Å (135° apart) and 2 Cs at 3.49 Å", "F2": "1 Be at 1.49 Å and 3 Cs (1 at 2.97, 1 at 3.03 and 1 at 3.08 Å)", "F3": "2 Be at 1.57 and 1.58 Å (137° apart) and 1 Cs at 3.55 Å"}, "shortest_distances_of_other_pairs_Å": {"Be–Be": 2.91, "Cs–Be": 3.66}, "lowest_mixture_of_other_formulas": [{"formula": "CsBeF3", "space_group": "Pnma", "share_of_atoms": 0.625, "formation_energy_eV_per_atom": -3.383, "structure_is_from": "the Materials Project"}, {"formula": "BeF2", "space_group": "P3_121", "share_of_atoms": 0.375, "formation_energy_eV_per_atom": -3.503, "structure_is_from": "the Materials Project"}], "energy_above_that_mixture_meV_per_atom": -13}, "measured": ["Measured on CsBe2F5 (P4132): volume 15.62 Å³/atom (diffraction)."], "structure": {"cell": {"a": 8.403, "b": 4.572, "c": 6.519, "beta": 94.22}, "sites": [["Cs", "2a", 0, 0, 0], ["Be", "4c", 0.1661, 0.5935, 0.5811], ["F", "2b", 0, 0.7263, 0.5], ["F", "4c", 0.1639, 0.4832, 0.7963], ["F", "4c", 0.209, 0.35, 0.4254]], "relaxed_in": "r²SCAN", "before_relaxation": {"source": "a guess, made by putting other elements into another crystal's structure, and relaxing or resizing it with learned potentials", "space_group": "C2", "cell": {"a": 8.377, "b": 4.684, "c": 6.453, "beta": 92.35}, "sites": [["Cs", "2a", 0, 0, 0], ["Be", "4c", 0.1653, 0.5716, 0.584], ["F", "2b", 0, 0.6975, 0.5], ["F", "4c", 0.161, 0.4862, 0.8061], ["F", "4c", 0.2068, 0.3154, 0.439]]}}, "notes_on_the_results": {"notes": ["DFT reaches this structure both by itself and after a learned potential has taken the relaxation's first steps. No distortion of lower symmetry was looked for, except any that an order of spins or orbitals brings, so the crystal may be unstable against one.", "Through its 4 F, Be shares corners with 3 Be (Be–F–Be 135 to 137°). That count leaves out Cs.", "Another structure of this formula, a measured one (COD 2107419) in space group P4_132, lies 3 meV per atom below the crystal, which counts as a tie, and its volume is about 2% smaller.", "No moments survive from a start with parallel spins.", "The band gap is indirect, from the zone-boundary point k = (0.5, 0.5, −0.5) to Γ. The least direct gap lies at Γ. Here k is in the reciprocal axes of the conventional cell."]}, "run_times": {"relaxation_and_ground_state": ["The learned potential PET-MAD, first guess at the structure, which DFT may not use (8 atoms): 24 s on 4 vCPUs (Intel Xeon).", "r²SCAN single point, 3 runs (8 atoms): from 13 s (75 k-points, spin-polarised) to 13 s (320 k-points) on 4 vCPUs (Intel Xeon), summing to 39 s.", "r²SCAN relaxation, 2 runs (8 atoms): 7 s (48 k-points, 4 steps) and 11 s (75 k-points, 5 steps) on 4 vCPUs (Intel Xeon).", "r²SCAN single point with band energies, 2 runs (8 atoms, 75 k-points): 11 s (bands at 46 k-points) and 13 s (bands at 142 k-points) on 4 vCPUs (Intel Xeon).", "Together these used 7.0 vCPU-minutes."]}}